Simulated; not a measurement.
{"formula": "InP", "space_group": "F-43m", "property": "point defect", "of": {"defect": "Co on In's site"}, "method": {"name": "DD-RSH-CAM supercell at one k-point, with the atoms relaxed from where r²SCAN+rVV10 left them after a search in PBEsol, and corrected for its size, with r²SCAN+rVV10's changes of energy in a larger supercell of 128 atoms", "program": "VASP 6.6.1, with our DFT code for the band gap and the permittivities, and pydefect 0.10.1 for the correction", "known_error": "Only four levels of V to Ni in semiconductors were checked, which were 0.5 eV from measured ones on average and up to 1.2; those tests had no larger supercell and no relaxation in the hybrid. This method failed a later check on 3d metals on a host atom's site, though it would have passed without the cases in Ge. It missed 4 of 13 measured levels, and we allowed at most a fifth. With each missed one put at a band edge, it was off by 27% of the gap on average, and a guess of mid-gap by 28%. That leaves out 32 more, which it hadn't settled or hadn't been run for. Of the 8 in hosts other than Ge it missed 1, and was off by 19%, against that guess's 23%."}, "notes": ["Charges from +2 to −4 were calculated, in a supercell of 54 atoms whose images lie 12.5 Å apart. There, at one mean-value k-point, away from Γ, VASP relaxed 36 defect structures with PBEsol, and then, with r²SCAN+rVV10, the best at each charge that the defect held. A relaxation stops, often at its first step in the second functional, once it is predicted to gain under 4 meV more in the first or 8 meV in the second, and that gain is counted. One that runs out of steps may have up to 50 meV left. The size correction (after Kumagai and Oba) uses a static permittivity of 12.5.", "Where Co has a partly filled d or f shell, its levels are less sure, since its starting structures and spins come from semilocal functionals, and a hybrid too can misplace such a shell.", "An electron that might trap itself beside it wasn't sought. Only the nearest neighbours are listed, so longer bonds may be left out."], "caution": "Some of these results are doubtful; see the notes after them.", "structure": {"cell": {"a": 5.886}, "sites": [["In", "4a", 0, 0, 0], ["P", "4c", 0.25, 0.25, 0.25]], "relaxed_in": "r²SCAN+rVV10", "starting_structure": "a measured one from the Crystallography Open Database"}, "values": {"host_band_gap_eV": 1.46, "stable_charges": [0, -1], "further_charges_may_be_stable": true, "transition_levels": [{"charges": "0/-1", "above_valence_band_eV": null, "below_conduction_band_eV": null}]}, "ground_state": {"method": "r²SCAN+rVV10", "program": "our DFT code", "energy_above_hull_meV_per_atom": 0, "magnetic_order": "none"}, "notes_on_the_results": {"notes": ["VASP then relaxed the perfect cell and seven of the defect's structures in DD-RSH-CAM, on the same lattice but without dispersion forces. The perfect cell's atoms hardly moved. The valence-band top is the perfect cell's highest level, moved by r²SCAN's step from its k-point to the true top, and the gap of 1.5 eV is DD-RSH-CAM's by our DFT code. DD-RSH-CAM's share of exact exchange falls from 100% at short range to 10% at long range, which is the inverse of the crystal's electronic permittivity, and is half way between at 0.4 Å.", "With r²SCAN+rVV10, VASP also relaxed the states that are stable or nearly so in a larger supercell, of 128 atoms whose images lie 16.6 Å apart, and corrected them likewise. That changed their energies by −0.23 eV at +2, −0.06 eV at +1, +0.03 eV at 0, −0.03 eV at −1 and +0.04 eV at −2. DD-RSH-CAM wasn't run in that cell, and its energies at those charges are given the same changes. A still larger cell might move a level by up to as much again, either way.", "As the Fermi level rises through the gap, the defect's charge goes from 0 to −1. (0/−1) isn't settled: at a charge of 0, a further hole may well be held like the one before it, but this method can't show by how much. It isn't known whether the defect can turn positive.", "Counting from the valence-band top, the study from r²SCAN+rVV10's energies, in HSE06's gap of 1.4 eV, has (+2/0) at 0.03 eV; (0/−1) at 0.19 eV. That puts (+2/0) 1.38 eV and (0/−1) 1.22 eV below HSE06's conduction-band bottom.", "At a charge of −1, with three unpaired electrons and 98% of the atoms' spin on one Co, it has 4 P at 2.44 Å, where In had 4 P at 2.55 Å.", "In DD-RSH-CAM some of the charge is in a band at a charge of +2, +1, 0, −2, −3 and −4, so those are left out.", "The defect's own relaxation in DD-RSH-CAM gained 0.21 eV at −1.", "These further numbers aren't settled. A state at a charge of 0 isn't counted, since some of the charge is in a band. If it is counted, then by DD-RSH-CAM's own states, at +2, +1, 0, −1, −2, −3 and −4, (0/−1) lies 0.25 eV above the valence-band top. The energy of so spread a hole depends on the cell. At its one k-point, the perfect crystal's highest filled level lies 0.09 eV below the valence-band top, and the hole gains up to 0.17 eV by exchange with itself.", "The functionals r²SCAN+rVV10, HSE06 and DD-RSH-CAM agree that this defect can turn negative (an acceptor level), but not on whether it can also turn positive (a donor level): in r²SCAN+rVV10 it is stable at a charge of +2, 0 and −1; in HSE06 and DD-RSH-CAM at 0 and −1. A level counts here however deep it is, and needn't dope the crystal. Further charges may be stable in each. No level has a value in two of them. These results aren't independent: each hybrid starts from r²SCAN+rVV10's structures and spins and tries no other charge, and r²SCAN+rVV10 takes HSE06's band edges.", "Across a series of dopants on In's site in this crystal, r²SCAN+rVV10, HSE06 and DD-RSH-CAM mostly agree on the trend of the levels that all three give as values. Among 12 dopants, 31 pairs of those levels have the same charges and lie at least 5% of the gap apart in some functional, and all three put 28 of these pairs in the same order. That leaves out any level that one of them doesn't settle, on which they may agree less. On whether a dopant can turn positive, negative, both or neither anywhere in the gap, they agree for 19 of the 21 whose stable charges all three give.", "The remaining notes are on the crystal's structure and ground state.", "At its size, the gap in r²SCAN+rVV10 is typically 20 to 40% too narrow, by our tests, and can be under half the real one."]}, "run_times": {"this_property": ["Our DFT code, r²SCAN DFPT permittivity and Born charges with their ground state (2 atoms, 432 k-points, 2,000-point k-mesh for the density and further k-points of its own for the field's response): 9 s on 4 vCPUs (Intel Xeon).", "Our DFT code, RPA@r²SCAN dielectric matrix at one q-point with its ground state (2 atoms, 2×2×2 k-mesh, 458 empty bands, 150 eV screening cutoff): 2 s on 4 vCPUs (AMD EPYC).", "Our DFT code, DD-RSH-CAM single point (2 atoms, 7×7×7 k-mesh): 8 s on 16 vCPUs (AMD EPYC).", "Our DFT code, DD-RSH-CAM's screened stand-in single point with band energies (2 atoms, 7×7×7 k-mesh, bands at 2 k-points): 17 s on 16 vCPUs (AMD EPYC).", "Our DFT code, r²SCAN single point, 2 runs (2 atoms): 2 s (6×6×6 k-mesh) and 3 s (9×9×9 k-mesh) on 4 vCPUs (Intel Xeon).", "Our DFT code, r²SCAN single point with band energies, 3 runs (2 atoms): from 4 s (7×7×7 k-mesh, bands at 4 k-points) to 7 s (6×6×6 k-mesh, bands at 45 k-points) on 4 vCPUs, summing to 17 s.", "Our DFT code, HSE06 single point with band energies (2 atoms, 7×7×7 k-mesh, bands at 2 k-points): 11 s on 16 vCPUs (AMD EPYC).", "Our DFT code, r²SCAN DFPT Γ-point phonons, permittivity and Born charges with their ground state (2 atoms, 432 k-points, 2,000-point k-mesh for the density and further k-points of its own for the field's response): 14 s on 4 vCPUs (AMD EPYC).", "pydefect, finite-size charge corrections, 48 runs: 1 to 3 s each on 4 vCPUs (AMD EPYC), summing to 96 s.", "Its runs, timed or not, include those on the perfect crystal, and the semilocal search for the defect's structures."]}}